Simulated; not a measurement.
{"formula": "TaSe2", "space_group": "P6_3mc", "property": "one free layer's structure and bands, and the energy to peel it off the crystal", "method": {"name": "r²SCAN+rVV10", "program": "dft", "known_error": "In our tests its exfoliation energies lay within the wide scatter of measurements for three crystals and 35% under the one measurement for a fourth, and of gapless layers only graphene has been compared, whose work function it put 0.3 eV too low."}, "notes": ["The layer's values leave out spin–orbit coupling.", "The shortest contact between the crystal's layers is Se–Se.", "The layer was relaxed with about 14 Å of vacuum between its images, keeping its symmetry, and wasn't tested for distortions or unstable vibrations. Its cell is converged to about 0.3% by its stress, with any steps made between relaxations in fixed cells.", "The space group and the ground state are the bulk crystal's, as are the sizes of the errors in the later notes, though their warnings about the method hold for the layer too."], "structure": {"free_layer": {"layer_group_in_its_standard_setting": "p-3m1", "cell": {"a": 3.491, "b": 3.491, "gamma": 120.0}, "columns": ["element", "x", "y", "height_Å"], "atoms": [["Ta", 0.0, 0.0, 0.0], ["Se", 0.6667, 0.3333, -1.631], ["Se", 0.3333, 0.6667, 1.631]], "relaxed_in": "r²SCAN+rVV10"}, "bulk_crystal": {"cell": {"a": 3.483, "c": 12.755}, "sites": [["Ta", "2b", "1/3", "2/3", 0], ["Se", "2a", 0, 0, 0.1283], ["Se", "2b", "1/3", "2/3", 0.3718]], "relaxed_in": "r²SCAN+rVV10", "starting_structure": "a calculated one from the Alexandria database"}}, "values": {"exfoliation_energy_meV_per_Å2": 23.4, "exfoliation_energy_meV_per_atom": 82, "layer_band_gap_eV": 0.0, "layer_states_at_fermi_level_per_eV_per_atom": 0.57, "layer_work_function_eV": 4.78, "layer_magnetic_order": "none", "layer_thickness_between_outermost_nuclei_Å": 3.26, "layer_strain_when_freed_percent": 0.2, "layer_spacing_in_the_crystal_Å": 6.38, "shortest_contact_between_layers_Å": 3.7}, "ground_state": {"method": "r²SCAN+rVV10", "program": "dft", "energy_above_hull_meV_per_atom": 31, "magnetic_order": "none"}, "notes_on_the_results": {"notes": ["The remaining notes are on the crystal's structure and ground state.", "The crystal's relaxation began in space group Cmc2_1 with 6 atoms in the primitive cell, and ended within 0.03 Å of the higher symmetry of space group P6_3mc.", "The crystal lies 31 meV per atom above another structure of this formula, a measured one (COD 2310532) in space group P6_3/mmc."]}, "run_times": {"this_property": ["r²SCAN+rVV10 single point, 2 runs (6 atoms, 1,536 k-points): 13 to 27 s each on 16 vCPUs (AMD EPYC).", "r²SCAN+rVV10 single point, 4 runs (3 atoms, 256 k-points, cell with vacuum): from 13 s to 45 s (spin-polarised) on 4 vCPUs (Intel Xeon), summing to 2.0 min.", "r²SCAN+rVV10 relaxation in a fixed cell, 3 runs (3 atoms, 256 k-points, cell with vacuum, 4 steps): 11 to 20 s each on 4 vCPUs (Intel Xeon), summing to 45 s.", "r²SCAN+rVV10 single point with band energies (3 atoms, 256 k-points, bands at 168 k-points, cell with vacuum): 11 s on 4 vCPUs (Intel Xeon).", "Together these used 23 vCPU-minutes."]}}